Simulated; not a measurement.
{"title": "Diffusion of Co through ScAl, by Sc vacancies", "series": ["Co in intermetallic compounds, on a host atom's site", "Guests in ScAl, on the Sc site"], "method": "Plane-wave PAW DFT in our DFT code, in a neutral periodic cell of the ideal crystal, of fixed size, at 0 K, with no zero-point energy or spin–orbit coupling. The learned potential PET-OMat-S 1.0 proposed starting structures, and gives none of the values. r²SCAN relaxed them with quicker settings: a 2×2×2 k-mesh, a smearing of 0.2 eV, coarser grids, larger cores for a host's late metals, and plane waves that fade out around 390 eV. r²SCAN's energies are single points at those structures, on a 5×5×5 mesh (interpolated from a coarser one) with that cutoff at 510 eV and a search for lower electronic and magnetic states, and are extrapolated from a smearing of 0.1 eV to none. PBEsol, RPBE and optB86b-vdW gave single points on the coarse mesh, with spin only where r²SCAN has moments and with those structures stretched to each one's own lattice, and take r²SCAN's correction for the mesh.", "search": "The potential found 11 forms and tried 74 paths between them. r²SCAN then made 16 relaxations, screened the saddles that could matter by single points, and made 11 climbing-image elastic bands, from bent starts. No saddle's vibrations were calculated. The search allows one vacancy, within 6.1 Å of the guest, and at most one host atom on a wrong site, so it leaves out clusters of vacancies. This is diffusion through the perfect lattice, while in a real film grain boundaries are often much faster.", "definitions": "The migration barrier is the highest saddle of the lowest path found on which the guest can travel without end, over the defect's lowest form. The pair has to travel as a whole, so the vacancy must also get round the guest, or leave it and come back. A binding energy is positive where the two attract. The activation energies are the highest saddle over the lone guest on its site, with and without the cost of making the vacancy, and hold at low temperature while few guests are paired. But where a vacancy costs less than the binding energy, most guests on these sites are paired in equilibrium, so the one with equilibrium vacancies counts from the pair, and equals the migration barrier. Clusters aren't allowed for. A guest that prefers another sort of site has to pay that difference too. A removed host atom goes to a reservoir at either of two limits. Each is where the host meets that pure element (hexagonal close-packed Sc; face-centred cubic Al) or, if that comes first, where the other element's vacancies cost nothing. Each method has its own limits, which are named as in r²SCAN. These are outer bounds, which ignore antisites, the host's other compounds and any that the guest would form. A relaxation volume is by how much the defect would swell a free crystal, and directions are on the conventional cell's three axes.", "known_errors": "Against measurements, the main method's activation energies with equilibrium vacancies, taken at a pure element's chemical potential or midway between the two and not at these records' narrower limits, were 51% off on average (2.25 eV, and at worst 101% too high, for Mo in MoSi₂) for 10 cases in TiC, ZrC, NbC, NiAl, MoSi₂, TiSi₂, CoSi₂ and TiN, and 9 were too high. That misses our mark for the values. The other functionals erred alike. The cell's size and the search's limits explain a part. The rest, which wasn't tested, is probably that real samples are off stoichiometry, and diffuse by clusters of defects or along boundaries. So diffusion in a real film may be many decades faster. The barrier wasn't checked apart from the other terms. In tests, a final mesh 1.6 times as dense moved 9 barriers by 0.01 eV on average (0.4% of their size, and 0.03 eV at most), and 21 vacancies' formation energies by 0.03 eV on average (1.4% of their size, and 0.13 eV at most). Cells of twice the size moved 14 barriers by 0.09 eV on average (3.0% of their size, and 0.39 eV at most), and 12 vacancies' formation energies by 0.07 eV on average (2.3% of their size, and 0.29 eV at most). VASP in our DFT code's place moved 7 barriers by 0.01 eV on average (0.3% of their size, and 0.02 eV at most), and 4 vacancies' formation energies by 0.01 eV on average (0.3% of their size, and 0.02 eV at most). The search can miss a lower path or form. Of 53 routes that a test searched again, twice as hard and with other potentials, 4 ended with a saddle or a resting form over 0.1 eV lower, and 2 with one that much higher, by up to 23% of the barrier. Binding energies are less sure in proportion. The denser mesh moved 7 of them by 0.03 eV on average (9% of their size, and 0.06 eV at most), and the larger cells moved 10 by 0.04 eV (10%, and 0.14 eV at most).", "doubts": ["Some of these results are doubtful; see the notes after them."], "host": {"name": "ScAl", "structure": "CsCl type", "space_group": "Pm-3m (221)", "r²SCAN lattice constants, Å": [3.371, 3.371, 3.371], "r²SCAN bulk modulus, GPa": 81, "supercell": "108 sites, at least 14.3 Å from their images", "formation energy, eV per atom": {"r²SCAN": -0.49, "PBEsol": -0.47, "RPBE": -0.43, "optB86b-vdW": -0.48}, "r²SCAN mean Bader charges, e": {"Sc": 1.28, "Al": -1.28}, "r²SCAN chemical potentials, in eV from the pure elements'": {"Sc-rich": {"Sc": 0.0, "Al": -0.98}, "Al-rich": {"Sc": -0.98, "Al": 0.0}}}, "values": {"migration barrier, eV": {"r²SCAN": 1.43, "PBEsol": 1.48, "RPBE": 1.3, "optB86b-vdW": 1.37}, "vacancy's formation energy, eV": {"against pure Sc": {"r²SCAN": 1.25, "PBEsol": 1.28, "RPBE": 1.04, "optB86b-vdW": 1.15}, "Sc-rich": {"r²SCAN": 1.25, "PBEsol": 1.28, "RPBE": 1.04, "optB86b-vdW": 1.15}, "Al-rich": {"r²SCAN": 0.26, "PBEsol": 0.35, "RPBE": 0.17, "optB86b-vdW": 0.2}}, "activation energy with equilibrium vacancies, eV": {"Sc-rich": {"r²SCAN": 2.57, "PBEsol": 2.64, "RPBE": 2.22, "optB86b-vdW": 2.4}, "Al-rich": {"r²SCAN": 1.58, "PBEsol": 1.71, "RPBE": 1.36, "optB86b-vdW": 1.45}}, "binding energy of the lowest pair, eV": {"r²SCAN": 0.11, "PBEsol": 0.12, "RPBE": 0.12, "optB86b-vdW": 0.12}, "activation energy at a fixed concentration of vacancies, eV": {"r²SCAN": 1.32, "PBEsol": 1.36, "RPBE": 1.18, "optB86b-vdW": 1.25}, "r²SCAN binding energy of a pair 5.84 Å apart, partly with the quicker settings, eV": -0.38, "the path's highest hop that moves the guest": {"in which": "the guest moves 2.63 Å and an atom of Al moves 2.37 Å", "its top over the lowest pair, eV": {"r²SCAN": 1.43, "PBEsol": 1.52, "RPBE": 1.3, "optB86b-vdW": 1.48}}, "directions": "That barrier is for travel in all three dimensions.", "agreement": "r²SCAN, PBEsol, RPBE and optB86b-vdW put the migration barrier from 1.30 to 1.48 eV, a spread of 13% of r²SCAN's value."}, "rates": {"about": "Each is log₁₀ of a rate in s⁻¹, as ν exp(−E/kT) with that functional's energy. ν is 3.5 THz, the frequency in a sine-shaped well of the limiting hop's r²SCAN height, length and mass. That leaves out the entropy and the number of equivalent hops, which can add two or more decades, and an error of 0.1 eV is 0.75 decades at 400 °C.", "one pair's passages over the highest saddle": {"100 °C": {"r²SCAN": -6.8, "PBEsol": -7.4, "RPBE": -5.1, "optB86b-vdW": -6.0}, "400 °C": {"r²SCAN": 1.8, "PBEsol": 1.5, "RPBE": 2.8, "optB86b-vdW": 2.3}, "800 °C": {"r²SCAN": 5.8, "PBEsol": 5.6, "RPBE": 6.4, "optB86b-vdW": 6.1}}}, "the lowest form, in r²SCAN": {"form": "The guest is on a site of Sc, 0.15 Å from its centre. Empty site: Sc (3.2 Å from the guest).", "guest's nearest atoms' distances, Å": {"Al": [2.55, 2.55, 2.55, 2.55, 2.57, 2.57, 2.57, 2.57]}, "guest's Bader charge, e": -1.98, "guest's Bader volume, Å³": 22.1, "guest's moment, μB": 1.28, "relaxation volume, Å³": -21.2, "guest's moment in the other methods, μB": {"PBEsol": 0.0, "RPBE": 0.1, "optB86b-vdW": 0.0}, "atoms around the guest (x y z from it, Å)": "Al -1.41 1.42 1.58; Al -1.41 -1.42 1.58; Al 1.42 1.42 1.58; Al 1.42 -1.42 1.58; Al -1.44 1.44 -1.57; Al -1.44 -1.44 -1.57; Al 1.45 1.44 -1.56; Al 1.45 -1.44 -1.56; Sc -3.40 0.00 -0.05; Sc 0.00 3.41 -0.05; Sc 0.00 -3.41 -0.05; Sc 3.41 0.00 -0.05"}, "the highest saddle, in r²SCAN": {"on a hop in which": "the guest moves 2.63 Å and an atom of Al moves 2.37 Å", "guest's nearest atoms' distances, Å": {"Al": [2.41, 2.5, 2.58, 2.58, 2.85, 2.85, 2.88], "Sc": [2.89, 2.89]}, "guest's Bader charge, e": -1.62, "guest's Bader volume, Å³": 22.6, "guest's moment, μB": 1.47, "relaxation volume, Å³": -16.0, "guest's moment in the other methods, μB": {"PBEsol": 0.17, "RPBE": 0.91, "optB86b-vdW": 0.45}, "atoms around the guest (x y z from it, Å)": "Al 0.04 -0.03 2.41; Al -1.00 1.01 -2.05; Al -1.01 -2.09 1.12; Al 2.09 1.01 1.11; Al -0.93 -1.93 -1.87; Al 1.93 0.93 -1.87; Al 1.87 -1.87 1.15; Sc -2.83 -0.41 -0.38; Sc 0.41 2.83 -0.38; Al 1.90 -1.90 -1.83"}, "path": {"about": "Energies here are r²SCAN's with the quicker settings, over form A, which is the lowest with the final ones. These hops can be repeated without end, and each round advances the guest by 1.95 Å along [1 1 -1] on average.", "forms": {"A": {"energy, eV": 0.0, "form": "The guest is on a site of Sc, 0.15 Å from its centre. Empty site: Sc (3.2 Å from the guest)."}, "B": {"energy, eV": 0.43, "form": "The guest is on a site of Al, 0.21 Å from its centre. Empty or shared site: Sc (2.7 Å from the guest). An atom of Al (2.6 Å from the guest) stands on a site of Sc."}, "C": {"energy, eV": 0.72, "form": "The guest is on a site of Al, 0.12 Å from its centre. Empty or shared site: Sc (2.8 Å from the guest). An atom of Al (2.6 Å from the guest) stands on a site of Sc."}}, "hops": [{"from": "A", "to": "B", "in which": "the guest moves 2.63 Å and an atom of Al moves 2.37 Å", "top, eV": 1.41}, {"from": "B", "to": "C", "in which": "an atom of Sc moves 3.51 Å", "top, eV": 1.28}, {"from": "C", "to": "B", "in which": "an atom of Sc moves 3.51 Å", "top, eV": 1.28}, {"from": "B", "to": "B", "in which": "an atom of Al moves 3.08 Å", "top, eV": 0.93}, {"from": "B", "to": "A", "in which": "the guest moves 2.63 Å and an atom of Al moves 2.37 Å", "top, eV": 1.41}]}, "notes_on_the_results": {"doubts": ["With the lowest pair the whole cell distorts (its far half by 0.11 Å), so that energy may depend much on the cell's size.", "With the highest saddle the whole cell distorts (its far half by 0.10 Å), so that energy may depend much on the cell's size.", "In r²SCAN the guest and a vacancy on the Sc sites still repel by 0.38 eV when 5.84 Å apart. If that comes from the cell's size, that site's solution, binding and activation energies are off by up to as much."]}, "run_times": ["r²SCAN relaxation of the perfect supercell, in our DFT code (108 atoms): 83 s on 16 vCPUs (AMD EPYC).", "r²SCAN single points at the full cutoff, on the fine mesh with a search for lower electronic states, and on the coarse mesh, in our DFT code, 7 runs (107 to 108 atoms): 32 to 49 s each on one H100.", "single points in PBEsol, RPBE, optB86b-vdW, in our DFT code, 4 runs (107 to 108 atoms): 12 to 146 s each on one H100.", "relaxations of a reference crystal or molecule in each functional, in our DFT code, 8 runs (1 to 2 atoms): 6 to 29 s each on 8 vCPUs (AMD EPYC, AMD EPYC 9755, Intel Xeon).", "a search for forms and paths with the learned potential PET-OMat-S 1.0, which only proposes structures (107 atoms): 644 s on 8 vCPUs (AMD EPYC).", "a stretch of the search for the lowest path, which is many r²SCAN relaxations and elastic bands, in our DFT code (107 atoms): 859 s on one H100.", "a search for single sites' forms with the learned potential PET-OMat-S 1.0, which only proposes structures, 2 runs (107 to 108 atoms): 60 to 115 s each on 4 vCPUs (Intel Xeon).", "r²SCAN relaxations of one site, in our DFT code, 2 runs (107 to 108 atoms): 159 to 359 s each on 8 vCPUs (AMD EPYC, AMD EPYC 9755)."]}